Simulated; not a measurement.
{"defect": "Ga in place of P (an antisite)", "place": "0.6 Å into the In₀.₅Ga₀.₅P from interface 1, the (001) interface of GaAs under In₀.₅Ga₀.₅P", "stack": "In₀.₅Ga₀.₅P on GaAs(001)", "series": ["Ga on the P site of In₀.₅Ga₀.₅P in a stack of In₀.₅Ga₀.₅P on GaAs(001), by its depth at interface 1, the (001) interface of GaAs under In₀.₅Ga₀.₅P"], "model": "The clean cell has 192 atoms and is 11.3 × 11.3 Å in the plane. It repeats 18 Å of GaAs and 16 Å of In₀.₅Ga₀.₅P, with no vacuum. The cell is a coherent (001) superlattice of 18 Å of GaAs and 16 Å of In₀.₅Ga₀.₅P, with GaAs's r²SCAN lattice constant in the plane (a = 5.668 Å). The In₀.₅Ga₀.₅P is compressed by 0.2%. An alloy is ordered, so that each site's four neighbours have their sublattice's mean composition, and its band edges differ somewhat from a random one's. Both interfaces have Ga–P bonds. It was built from the ideal lattices, and r²SCAN relaxed its atoms and its period.", "method": "Plane-wave PAW DFT in our DFT code, with waves that fade out about a cutoff of 510 eV and end at 561, the one k-point (¼, ¼, ¼) and 0.01 eV of Gaussian smearing. The meta-GGA r²SCAN and the screened hybrid HSE06 each relaxed all the atoms, at a fixed lattice. The learned potential PET-MAD, which knows no charge, relaxed 46 starts near this site and proposed 10 forms. Rough neutral single points, and then the relaxed states' orbitals, suggested which charges could be stable with the Fermi level between about -0.4 and 1.5 eV on HSE06's scale below. No charge past ±4 was tried, nor past ±2 in a cell that differs from the clean one only by an O atom or an added H. r²SCAN relaxed the likeliest forms, and some that were built by rule, with the charge +4, +3, +2, +1, 0, −1 or −2. In each charge that it held, it also relaxed any new form among the lowest two that another learned potential found from those forms and 32 or more distortions. That search had two rounds, whose starts and forms are counted together, repeats included. The second had more and other distortions, and handed up to twice as many forms to r²SCAN. HSE06 relaxed the lowest of them and further starts, with the charge +2, +1, 0, −1 or −2. Each charge's lowest state was then solved again, in every functional, with a free spin and a search for lower electronic states. A charge counts only if it stays at the defect. Its periodic images are removed by this study's own solution of Komsa and Pasquarello's model, with a Gaussian charge and a fitted dipole between layers of calculated permittivity, lined up at the far atoms. As a check, HSE06 relaxed each state again in a cell of twice the area, without that search. A layer's band edges are calculated apart, in the same functional on a k-mesh, and lined up by the potential at its inner atoms. They are the bulk material's, and lack a thin layer's confinement, though a monolayer's are those of the lone sheet. A crystal's have r²SCAN's shift from spin–orbit coupling, which nothing else has, and a glass's lie in the tails of its bands. No energy has vibrations or temperature.", "known_errors": "Against 10 measured levels of dangling bonds at Si and SiC under SiO₂, HSE06 was 0.58 eV off on average (28% of the gap). That failed our check, as it did no better between like cases than predicting no change. On Si its +1/0 levels were on average 0.31 eV too low (28%), and its 0/−1 levels 0.13 eV too high (12%). On SiC those of a C adatom over a second-layer C, which may not be the measured centre, were 2.01 eV too high (62%). Against 46 measured levels of main-group defects in bulk crystals, placed in the middle of such stacks' channels, HSE06 gave a value for 43, and was 0.13 eV off on average (7% of the gap). That missed our marks, but beat predicting no change between like cases. Against 24 measured levels of transition metals placed likewise, HSE06 was 0.18 eV off on average (13% of the gap). That passed our check. Against 7 measured valence offsets of heterojunctions, HSE06 was 0.12 eV off on average (23% of their size). That missed our marks, but beat predicting no change between like cases. HSE06's isotropic hyperfine couplings were a median of 22% from 9 measured ones. That missed our marks, but beat predicting no change between like cases. A 4×4 k-mesh moved r²SCAN's formation energies of seven defects by up to 0.03 eV (about 1%) in a stack on Si that is 12 Å wide, and a Si vacancy's by 0.18 eV (about 5%) in one of 11 Å. The search for forms had one round unless the method says two, and it can miss a lower one, above all in a glass. After one round, a harder search put some charge over 0.1 eV lower in r²SCAN in 18 of 70 random defects, by 0.55 eV on average (19% of those formation energies) and up to 1.3. After two, a third round did so in 8 of 50 others, by 0.47 eV on average (23% of those formation energies) and up to 1.0. A state with fewer than two unpaired electrons had our DFT code's light search for lower electronic states, and its standard one lowered none of 180 such states. In 139 defects, VASP's r²SCAN levels on the same structures differed by 0.02 eV on average (0.8% of the first layer's HSE06 gap).", "notes": ["A cell of twice the area moves HSE06's energy of charge +2 by +0.21 eV and +1 by +0.17 eV, so the values aren't converged to better than that.", "At a level outside the gap of GaAs, one of the two charges would in time give its carrier to those bands. It stays at the defect here, since this thin cell's gap is wider or its own atoms hold it."], "conventions": "Edges, levels and orbitals count from each functional's own valence edge of GaAs, where that layer comes nearest to the defect. A formation energy has the Fermi level there, and exchanges atoms with α-Ga and black P. A solid element has its r²SCAN structure, a dense k-mesh, and no spin unless it's Cr, Mn, Fe, Co or Ni. A hybrid's energy for a metal is a doubtful zero, as the program often warned there of an unstable state, and its search lowered Co and Ni by 0.1 to 0.3 eV an atom. Atoms keep their numbers in the clean stack. The near atoms' places count from the defect's centre, with z across the layers. Each is at its periodic image nearest that, so a bond may cross the cell's edge. An IAO charge is an atom's charge in our DFT code's intrinsic atomic orbitals. A distortion includes any shift of whole layers against each other, which so small a cell can exaggerate.", "the_site_in_the_clean_stack_in_HSE06": {"atoms": [{"atom": "P105", "bonds_angstrom": ["Ga 2.387", "Ga 2.390", "Ga 2.404", "In 2.531"], "bond_angles_degrees": [105.1, 106.5, 109.1, 110.4, 111.9, 113.5], "iao_charge": -0.18}]}, "band_edges_eV": {"HSE06": {"GaAs": {"valence": 0.0, "conduction": 1.25}, "In₀.₅Ga₀.₅P": {"valence": -0.36, "conduction": 1.4}}, "HISS": {"GaAs": {"valence": 0.0, "conduction": 1.62}, "In₀.₅Ga₀.₅P": {"valence": -0.38, "conduction": 1.76}}, "TASK": {"GaAs": {"valence": 0.0, "conduction": 1.56}, "In₀.₅Ga₀.₅P": {"valence": -0.33, "conduction": 1.79}}, "r²SCAN": {"GaAs": {"valence": 0.0, "conduction": 0.85}, "In₀.₅Ga₀.₅P": {"valence": -0.31, "conduction": 1.05}}, "G₀W₀ from HSE06, in the bulk crystal, on HSE06's scale, with no like correction to the defect's levels": {"known_error": "G₀W₀'s edges aren't shown to be better than the hybrids'. It has no vertex terms or vibrations, its gap of Si is 1.41 eV, or 26% over the 1.12 measured at room temperature, and a start from r²SCAN made seven crystals' gaps 6 to 15% narrower.", "GaAs": {"valence": -0.58, "conduction": 0.91}, "In₀.₅Ga₀.₅P": {"valence": -0.95, "conduction": 1.04}}}, "lowest held charges as the Fermi level rises through the gap of GaAs": {"HSE06": ["+1", "0", "−1", "−2"], "HISS": ["+1", "0", "−1", "−2"], "TASK": ["0", "−1", "−2"], "r²SCAN": ["0", "−1", "−2"]}, "charge_transition_levels": [{"charges": "+2/+1", "eV": {"HSE06": -0.24, "HISS": -0.19, "TASK": -0.45}, "against GaAs": {"under the valence edge": ["HSE06", "HISS", "TASK"]}, "in_HSE06": {"both_charges_can_be_the_lowest": true, "mass_weighted_distortion_angstrom_root_u": 3.1, "from the edges of GaAs, eV": {"over_valence": -0.24, "under_conduction": 1.49}, "from the edges of In₀.₅Ga₀.₅P, eV": {"over_valence": 0.11, "under_conduction": 1.65}, "at the fixed atoms of charge +2": {"vertical_level_eV": 0.06, "relaxation_energy_eV": 0.3}, "eV in a cell of twice the area": -0.28}}, {"charges": "+1/0", "eV": {"HSE06": 0.01, "HISS": 0.09, "TASK": -0.14, "r²SCAN": -0.13}, "against GaAs": {"in the gap": ["HSE06", "HISS"], "under the valence edge": ["TASK", "r²SCAN"]}, "in_HSE06": {"both_charges_can_be_the_lowest": true, "from the edges of GaAs, eV": {"over_valence": 0.01, "under_conduction": 1.24}, "from the edges of In₀.₅Ga₀.₅P, eV": {"over_valence": 0.36, "under_conduction": 1.4}, "at the fixed atoms of charge +1": {"vertical_level_eV": 0.25, "relaxation_energy_eV": 0.25}, "at the fixed atoms of charge 0": {"vertical_level_eV": -0.15, "relaxation_energy_eV": 0.16}, "eV in a cell of twice the area": -0.03}}, {"charges": "0/−1", "eV": {"HSE06": 0.5, "HISS": 0.61, "TASK": 0.37, "r²SCAN": 0.27}, "against GaAs": {"in the gap": ["HSE06", "HISS", "TASK", "r²SCAN"]}, "in_HSE06": {"both_charges_can_be_the_lowest": true, "from the edges of GaAs, eV": {"over_valence": 0.5, "under_conduction": 0.75}, "from the edges of In₀.₅Ga₀.₅P, eV": {"over_valence": 0.85, "under_conduction": 0.91}, "at the fixed atoms of charge 0": {"vertical_level_eV": 0.81, "relaxation_energy_eV": 0.31}, "at the fixed atoms of charge −1": {"vertical_level_eV": 0.28, "relaxation_energy_eV": 0.22}, "eV in a cell of twice the area": 0.44}}, {"charges": "−1/−2", "eV": {"HSE06": 0.93, "HISS": 1.11, "TASK": 0.91, "r²SCAN": 0.73}, "against GaAs": {"in the gap": ["HSE06", "HISS", "TASK", "r²SCAN"]}, "in_HSE06": {"both_charges_can_be_the_lowest": true, "mass_weighted_distortion_angstrom_root_u": 2.8, "from the edges of GaAs, eV": {"over_valence": 0.93, "under_conduction": 0.31}, "from the edges of In₀.₅Ga₀.₅P, eV": {"over_valence": 1.29, "under_conduction": 0.47}, "at the fixed atoms of charge −1": {"vertical_level_eV": 1.18, "relaxation_energy_eV": 0.25}, "at the fixed atoms of charge −2": {"vertical_level_eV": 0.71, "relaxation_energy_eV": 0.22}, "eV in a cell of twice the area": 0.88}}], "U = E(q+1) + E(q−1) − 2E(q), in eV, by q": {"+1": {"HSE06": 0.25, "HISS": 0.28, "TASK": 0.3}, "0": {"HSE06": 0.49, "HISS": 0.52, "TASK": 0.52, "r²SCAN": 0.4}, "−1": {"HSE06": 0.44, "HISS": 0.49, "TASK": 0.54, "r²SCAN": 0.46}}, "charge_states": [{"charge": "+2", "formation_energy_eV": {"HSE06": 2.73, "HISS": 2.72}, "in_HSE06": {"net_spin_moment_mu_B": 0, "atoms": [{"atom": "Ga193", "bonds_angstrom": {"Ga101": 2.434, "Ga97": 2.484}, "bond_angles_degrees": [131.1], "iao_charge": 0.08}], "new_bonds_angstrom": {"Ga97–Ga193": 2.48, "Ga101–Ga193": 2.43}, "largest_move_of_a_host_atom_angstrom": {"within 5 Å": 0.44, "beyond": 0.09}, "localised_orbitals": [{"eV": 0.07, "spin": "both", "filling": 0.0, "share_on_the_near_atoms": 0.7, "largest_shares": {"Ga193": 0.24, "Ga117": 0.1, "In113": 0.06, "Ga97": 0.05}}, {"eV": 0.34, "spin": "both", "filling": 0.0, "share_on_the_near_atoms": 0.75, "largest_shares": {"Ga193": 0.26, "In113": 0.15, "Ga117": 0.07, "P110": 0.06}}], "included_correction_for_periodic_images_eV": 0.12, "near_atoms_angstrom": {"Ga193": [-0.04, 0.12, -0.2], "Ga97": [-1.79, -1.35, -1.19], "Ga101": [1.39, 1.81, -1.22], "Ga117": [1.44, -1.48, 1.8], "In113": [-1.82, 1.78, 1.67], "P110": [2.55, -2.53, 0.04], "As90": [-0.22, -2.62, -2.63], "As93": [2.67, 0.26, -2.67], "P125": [2.52, 0.23, 2.93], "As95": [-3.01, 0.22, -2.64], "P122": [-0.11, -2.72, 2.98], "As89": [-0.18, 3.04, -2.67], "P112": [-3.18, -2.65, 0.13], "P121": [-0.03, 2.99, 2.9], "P109": [2.69, 3.21, 0.11], "P127": [-3.18, 0.15, 2.94], "Ga85": [1.22, -1.19, -4.05]}}, "change of HSE06's formation energy in a cell of twice the area, eV": 0.21}, {"charge": "+1", "formation_energy_eV": {"HSE06": 2.49, "HISS": 2.53, "r²SCAN": 2.44}, "in_HSE06": {"net_spin_moment_mu_B": 1, "atoms": [{"atom": "Ga193", "bonds_angstrom": {"Ga101": 2.432, "Ga97": 2.469, "Ga117": 2.567, "In113": 3.057}, "bond_angles_degrees": [96.8, 99.4, 102.3, 113.3, 115.7, 123.0], "iao_charge": -0.05}], "new_bonds_angstrom": {"Ga97–Ga193": 2.47, "Ga101–Ga193": 2.43, "In113–Ga193": 3.06, "Ga117–Ga193": 2.57}, "largest_move_of_a_host_atom_angstrom": {"within 5 Å": 0.29, "beyond": 0.07}, "hirshfeld_spins": {"Ga193": 0.23, "Ga117": 0.17, "Ga97": 0.06, "P125": 0.06}, "hyperfine_couplings_MHz": [{"atom": "Ga117", "isotope": "Ga-69", "isotropic": 242.4, "principal_values": [183.0, 183.9, 360.3]}, {"atom": "Ga193", "isotope": "Ga-69", "isotropic": -86.8, "principal_values": [-177.6, -166.8, 84.0]}, {"atom": "Ga97", "isotope": "Ga-69", "isotropic": 79.7, "principal_values": [57.7, 60.5, 120.9]}, {"atom": "P110", "isotope": "P-31", "isotropic": 64.3, "principal_values": [41.0, 43.9, 107.9]}], "localised_orbitals": [{"eV": 0.23, "spin": "down", "filling": 0.0, "share_on_the_near_atoms": 0.71, "largest_shares": {"Ga193": 0.21, "Ga117": 0.15, "Ga97": 0.07, "P125": 0.05}}, {"eV": 0.51, "spin": "up", "filling": 0.0, "share_on_the_near_atoms": 0.69, "largest_shares": {"Ga193": 0.24, "In113": 0.21, "P121": 0.06, "P111": 0.05}}, {"eV": 0.59, "spin": "down", "filling": 0.0, "share_on_the_near_atoms": 0.69, "largest_shares": {"Ga193": 0.24, "In113": 0.21, "P121": 0.05, "P111": 0.05}}], "included_correction_for_periodic_images_eV": 0.03, "near_atoms_angstrom": {"Ga193": [0.02, 0.03, -0.07], "Ga97": [-1.77, -1.26, -1.18], "Ga101": [1.3, 1.77, -1.19], "Ga117": [1.3, -1.33, 1.7], "In113": [-1.81, 1.77, 1.65], "P110": [2.57, -2.54, 0.08], "As90": [-0.23, -2.61, -2.62], "As93": [2.65, 0.26, -2.65], "P125": [2.55, 0.21, 2.97], "P122": [-0.08, -2.72, 2.99], "As95": [-3.05, 0.22, -2.67], "As89": [-0.19, 3.05, -2.68], "P112": [-3.16, -2.63, 0.11], "P109": [2.66, 3.19, 0.09], "P121": [-0.02, 2.98, 2.9], "P127": [-3.17, 0.14, 2.94], "Ga85": [1.21, -1.19, -4.03]}}, "change of HSE06's formation energy in a cell of twice the area, eV": 0.17}, {"charge": "0", "formation_energy_eV": {"HSE06": 2.5, "HISS": 2.62, "r²SCAN": 2.31}, "in_HSE06": {"net_spin_moment_mu_B": 0, "atoms": [{"atom": "Ga193", "bonds_angstrom": {"Ga117": 2.404, "Ga101": 2.42, "Ga97": 2.422, "In113": 2.988}, "bond_angles_degrees": [96.6, 97.9, 102.9, 117.1, 117.6, 118.0], "iao_charge": -0.16}], "new_bonds_angstrom": {"Ga97–Ga193": 2.42, "Ga101–Ga193": 2.42, "In113–Ga193": 2.99, "Ga117–Ga193": 2.4}, "largest_move_of_a_host_atom_angstrom": {"within 5 Å": 0.26, "beyond": 0.08}, "localised_orbitals": [{"eV": 0.81, "spin": "both", "filling": 0.0, "share_on_the_near_atoms": 0.72, "largest_shares": {"Ga193": 0.23, "In113": 0.22, "P121": 0.06, "P111": 0.05}}], "included_correction_for_periodic_images_eV": 0.0, "near_atoms_angstrom": {"Ga193": [0.0, 0.0, 0.0], "Ga117": [1.21, -1.22, 1.68], "Ga101": [1.2, 1.74, -1.18], "Ga97": [-1.76, -1.15, -1.2], "In113": [-1.78, 1.76, 1.63], "P110": [2.57, -2.54, 0.12], "As90": [-0.25, -2.6, -2.6], "As93": [2.62, 0.26, -2.63], "P125": [2.59, 0.18, 3.0], "P122": [-0.04, -2.74, 3.0], "P112": [-3.14, -2.6, 0.08], "As89": [-0.2, 3.07, -2.7], "As95": [-3.09, 0.22, -2.71], "P109": [2.63, 3.17, 0.08], "P121": [-0.01, 2.97, 2.9], "P127": [-3.15, 0.13, 2.93], "Ga85": [1.2, -1.19, -4.02]}}, "change of HSE06's formation energy in a cell of twice the area, eV": 0.13}, {"charge": "−1", "formation_energy_eV": {"HSE06": 2.99, "HISS": 3.23, "r²SCAN": 2.58}, "in_HSE06": {"net_spin_moment_mu_B": 1, "atoms": [{"atom": "Ga193", "bonds_angstrom": {"Ga117": 2.393, "Ga97": 2.399, "Ga101": 2.409, "In113": 2.676}, "bond_angles_degrees": [100.4, 101.2, 105.5, 114.2, 116.0, 116.4], "iao_charge": -0.3}], "new_bonds_angstrom": {"Ga97–Ga193": 2.4, "Ga101–Ga193": 2.41, "In113–Ga193": 2.68, "Ga117–Ga193": 2.39}, "largest_move_of_a_host_atom_angstrom": {"within 5 Å": 0.1, "beyond": 0.06}, "hirshfeld_spins": {"In113": 0.24, "Ga193": 0.24, "P121": 0.05, "P111": 0.05}, "hyperfine_couplings_MHz": [{"atom": "In113", "isotope": "In-115", "isotropic": 1208.7, "principal_values": [1089.8, 1091.0, 1445.1]}, {"atom": "Ga193", "isotope": "Ga-69", "isotropic": 33.6, "principal_values": [-44.8, -44.7, 190.2]}, {"atom": "P121", "isotope": "P-31", "isotropic": 70.1, "principal_values": [48.4, 50.5, 111.5]}, {"atom": "P110", "isotope": "P-31", "isotropic": 54.5, "principal_values": [35.6, 36.3, 91.7]}], "localised_orbitals": [{"eV": 0.1, "spin": "up", "filling": 1.0, "share_on_the_near_atoms": 0.66, "largest_shares": {"Ga193": 0.17, "Ga117": 0.12, "Ga97": 0.06, "As95": 0.05}}, {"eV": 0.18, "spin": "down", "filling": 1.0, "share_on_the_near_atoms": 0.67, "largest_shares": {"Ga193": 0.17, "Ga117": 0.13, "Ga97": 0.06, "P125": 0.05}}, {"eV": 0.3, "spin": "up", "filling": 1.0, "share_on_the_near_atoms": 0.7, "largest_shares": {"Ga193": 0.18, "In113": 0.16, "P111": 0.05, "P110": 0.05}}, {"eV": 1.15, "spin": "down", "filling": 0.0, "share_on_the_near_atoms": 0.77, "largest_shares": {"Ga193": 0.22, "In113": 0.21, "P111": 0.05, "P121": 0.05}}], "included_correction_for_periodic_images_eV": 0.03, "near_atoms_angstrom": {"Ga193": [-0.07, 0.04, 0.04], "Ga117": [1.21, -1.22, 1.62], "Ga101": [1.2, 1.69, -1.17], "Ga97": [-1.7, -1.19, -1.21], "In113": [-1.65, 1.64, 1.51], "P110": [2.58, -2.56, 0.12], "As93": [2.64, 0.26, -2.64], "As90": [-0.25, -2.65, -2.63], "P125": [2.57, 0.19, 2.99], "P122": [-0.05, -2.72, 2.99], "P112": [-3.13, -2.59, 0.08], "As89": [-0.2, 3.06, -2.68], "As95": [-3.08, 0.21, -2.69], "P109": [2.62, 3.16, 0.08], "P121": [-0.05, 3.0, 2.93], "P127": [-3.16, 0.19, 2.93], "Ga85": [1.21, -1.21, -4.0]}}, "change of HSE06's formation energy in a cell of twice the area, eV": 0.08}, {"charge": "−2", "formation_energy_eV": {"HSE06": 3.93, "HISS": 4.34, "r²SCAN": 3.31}, "in_HSE06": {"net_spin_moment_mu_B": 0, "atoms": [{"atom": "Ga193", "bonds_angstrom": {"Ga117": 2.366, "Ga97": 2.37, "Ga101": 2.388, "In113": 2.509}, "bond_angles_degrees": [103.1, 105.2, 109.4, 110.9, 113.2, 114.2], "iao_charge": -0.44}], "new_bonds_angstrom": {"Ga97–Ga193": 2.37, "Ga101–Ga193": 2.39, "In113–Ga193": 2.51, "Ga117–Ga193": 2.37}, "largest_move_of_a_host_atom_angstrom": {"within 5 Å": 0.07, "beyond": 0.06}, "localised_orbitals": [{"eV": 0.48, "spin": "both", "filling": 1.0, "share_on_the_near_atoms": 0.7, "largest_shares": {"Ga193": 0.18, "Ga117": 0.14, "Ga97": 0.07, "P125": 0.05}}, {"eV": 0.76, "spin": "both", "filling": 1.0, "share_on_the_near_atoms": 0.76, "largest_shares": {"Ga193": 0.2, "In113": 0.18, "P111": 0.06, "P121": 0.05}}], "included_correction_for_periodic_images_eV": 0.13, "near_atoms_angstrom": {"Ga193": [-0.13, 0.08, 0.09], "Ga117": [1.21, -1.23, 1.54], "Ga101": [1.2, 1.61, -1.16], "Ga97": [-1.62, -1.21, -1.22], "In113": [-1.6, 1.59, 1.46], "P110": [2.62, -2.59, 0.11], "As93": [2.67, 0.24, -2.66], "As90": [-0.23, -2.69, -2.66], "P125": [2.54, 0.19, 2.97], "P122": [-0.05, -2.69, 2.98], "As89": [-0.19, 3.03, -2.66], "P112": [-3.11, -2.57, 0.07], "As95": [-3.05, 0.2, -2.66], "P109": [2.6, 3.14, 0.08], "P121": [-0.09, 3.04, 2.95], "P127": [-3.19, 0.24, 2.95], "Ga85": [1.22, -1.22, -4.0]}}, "change of HSE06's formation energy in a cell of twice the area, eV": 0.02}], "charges_tried_and_not_held": {"r²SCAN": {"+4": "a hole lay in the stack's own filled states, wholly or in part", "+3": "a hole lay in the stack's own filled states, wholly or in part", "+2": "a hole lay in the stack's own filled states, wholly or in part"}}, "agreement_of_the_functionals": {"formation_energies_of_one_sign": "5 of 5"}, "run_times": ["r²SCAN relaxation in our DFT code (192 atoms): 93 s on 16 vCPUs (AMD EPYC).", "search of the defect's forms with the learned potential PET-MAD, 2 runs (192 atoms): 86 to 106 s each on 16 vCPUs (AMD EPYC, Intel Xeon).", "r²SCAN single point with a search for lower states in our DFT code (192 atoms): 129 s on 32 vCPUs (AMD EPYC).", "r²SCAN rough single points on the proposed forms in our DFT code, 4 runs (192 atoms): 54 to 243 s each on 16 vCPUs (AMD EPYC 9755, Intel Xeon 6975P-C).", "r²SCAN relaxation in our DFT code, 33 runs (192 atoms): 12 to 28 s each on one H100.", "relaxations with a learned potential, and not DFT, 10 runs (192 atoms): 2 to 8 s each on one shared H100.", "r²SCAN single point with a search for lower states in our DFT code, 9 runs (192 atoms): 15 to 39 s each on one H100.", "HSE06 relaxation in our DFT code (192 atoms): 200 s on 32 vCPUs (AMD EPYC).", "HSE06 single point with a search for lower states in our DFT code (192 atoms): 57 s on one H200.", "HSE06 relaxation in our DFT code, 11 runs (192 to 384 atoms): 17 to 102 s each on one H100.", "HSE06 single point with a search for lower states in our DFT code, 12 runs (192 atoms): 49 to 81 s each on one H100.", "HISS single point with a search for lower states in our DFT code, 5 runs (192 atoms): 64 to 67 s each on one H100.", "HISS single point with a search for lower states in our DFT code (192 atoms): 77 s on one H200.", "TASK single point with a search for lower states in our DFT code, 5 runs (192 atoms): 15 to 20 s each on one H100.", "TASK single point with a search for lower states in our DFT code (192 atoms): 100 s on 32 vCPUs (AMD EPYC)."]}